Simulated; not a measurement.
{"formula": "HfCoP", "space_group": "Pnma", "property": "phonon spectrum", "method": {"name": "harmonic phonons by finite displacements in r²SCAN", "program": "The DFT code for the forces and phonopy 4.13 for the interpolation, with our own scripts for the force constants and sums", "known_error": "In our tests on crystals that r²SCAN makes metals without moments, the entropy at 298 K was typically 2% from the measured one and at worst 13% too low (13 crystals), the highest optical frequency at Γ, without any longitudinal shift, typically 4% and at worst 14% (14), and the zone's boundary wasn't tested."}, "notes": ["The force constants are from frozen waves at 9 distinct wavevectors, on a superlattice that is at least 14 Å across.", "The electrons are smeared by 0.15 eV, which weakens any anomaly that comes from the Fermi surface.", "The sums over the modes are given whether or not the crystal survives to each temperature, and leave out anharmonicity, thermal expansion and the electrons' part.", "The k-points can move a metal's low modes far: in our tests a denser mesh raised one by half in one metal, and made a large imaginary one real in another.", "An instability that the Fermi surface causes between the calculated wavevectors could be missed, as could a weak one to a uniform strain.", "The Debye temperature is that of a Debye spectrum with the same mean frequency, and can lie far from the usual one, which rests on the sound waves.", "The dispersion's lines are in the reciprocal axes of the conventional cell, and run from Γ up to the wave that doubles the primitive cell. A point with * is interpolated, which is least sure for the lowest branches, and can make a real mode imaginary.", "Wavevectors q are in the reciprocal axes of the conventional cell.", "The values leave out spin–orbit coupling."], "caution": "Some of these results are doubtful; see the notes after them.", "structure": {"cell": {"a": 6.241, "b": 3.652, "c": 7.049}, "sites": [["Hf", "4c", 0.0199, 0.25, 0.1832], ["Co", "4c", 0.1382, 0.25, 0.5619], ["P", "4c", 0.273, 0.25, 0.8855]], "relaxed_in": "r²SCAN", "starting_structure": "a calculated one from the Materials Project"}, "values": {"has_imaginary_modes": false, "highest_frequency_cm-1": 419, "optical_frequencies_at_gamma_cm-1": [118, 118, 121, 127, 140, 142, 142, 146, 164, 174, 177, 177, 181, 204, 205, 208, 208, 208, 213, 230, 233, 312, 316, 319, 344, 384, 384, 385, 385, 390, 391, 400, 403], "frequencies_at_zone_boundary_cm-1": {"q = (0, 0, 1/2)": [78, 78, 79, 79, 122, 122, 136, 136, 136, 136, 150, 150, 172, 172, 182, 182, 207, 207, 208, 208, 214, 214, 230, 230, 318, 318, 332, 332, 383, 383, 383, 383, 398, 398, 399, 399], "q = (1/2, 0, 0)": [84, 84, 89, 89, 122, 122, 132, 132, 133, 133, 163, 163, 172, 172, 173, 173, 200, 200, 207, 207, 212, 212, 241, 241, 314, 314, 331, 331, 384, 384, 388, 388, 394, 394, 394, 394], "q = (1/2, 0, 1/2)": [98, 98, 109, 109, 112, 112, 114, 114, 145, 145, 154, 154, 173, 173, 179, 179, 202, 202, 208, 208, 209, 209, 240, 240, 321, 321, 326, 326, 387, 387, 388, 388, 394, 394, 394, 394], "q = (0, 1/2, 0)": [103, 103, 113, 113, 134, 134, 135, 135, 150, 150, 156, 156, 190, 190, 192, 192, 203, 203, 204, 204, 237, 237, 237, 237, 315, 315, 329, 329, 378, 378, 395, 395, 409, 409, 418, 418], "q = (1/2, 1/2, 1/2)": [109, 109, 109, 109, 140, 140, 140, 140, 146, 146, 146, 146, 186, 186, 186, 186, 205, 205, 205, 205, 238, 238, 238, 238, 321, 321, 321, 321, 387, 387, 387, 387, 415, 415, 415, 415], "q = (0, 1/2, 1/2)": [112, 112, 116, 116, 120, 120, 144, 144, 151, 151, 155, 155, 186, 186, 192, 192, 201, 201, 205, 205, 233, 233, 243, 243, 320, 320, 324, 324, 378, 378, 396, 396, 411, 411, 417, 417], "q = (1/2, 1/2, 0)": [112, 112, 112, 112, 136, 136, 136, 136, 145, 145, 145, 145, 189, 189, 189, 189, 204, 204, 204, 204, 238, 238, 238, 238, 322, 322, 322, 322, 387, 387, 387, 387, 414, 414, 414, 414]}, "dispersion_cm-1": {"(ζ, 0, 0)": {"ζ = 0": [0, 0, 0, 118, 118, 121, 127, 140, 142, 142, 146, 164, 174, 177, 177, 181, 204, 205, 208, 208, 209, 213, 230, 233, 312, 316, 319, 344, 384, 384, 385, 385, 390, 391, 400, 403], "ζ = 1/4*": [46, 49, 75, 108, 113, 122, 125, 129, 142, 148, 151, 166, 173, 175, 176, 177, 202, 205, 205, 207, 210, 213, 236, 237, 315, 317, 319, 340, 384, 384, 386, 387, 389, 392, 398, 401], "ζ = 1/2": [84, 84, 89, 89, 122, 122, 132, 132, 133, 133, 163, 163, 172, 172, 173, 173, 200, 200, 207, 207, 212, 212, 241, 241, 314, 314, 331, 331, 384, 384, 388, 388, 394, 394, 394, 394]}, "(0, ζ, 0)": {"ζ = 0": [0, 0, 0, 118, 118, 121, 127, 140, 142, 142, 146, 164, 174, 177, 177, 181, 204, 205, 208, 208, 209, 213, 230, 233, 312, 316, 319, 344, 384, 384, 385, 385, 390, 391, 400, 403], "ζ = 1/4*": [77, 81, 110, 113, 119, 121, 132, 137, 143, 146, 149, 159, 179, 180, 187, 197, 201, 203, 211, 215, 223, 225, 225, 226, 317, 320, 321, 328, 380, 381, 393, 395, 402, 407, 407, 409], "ζ = 1/2": [103, 103, 113, 113, 134, 134, 135, 135, 150, 150, 156, 156, 190, 190, 192, 192, 203, 203, 204, 204, 237, 237, 237, 237, 315, 315, 329, 329, 378, 378, 395, 395, 409, 409, 418, 418]}, "(0, 0, ζ)": {"ζ = 0": [0, 0, 0, 118, 118, 121, 127, 140, 142, 142, 146, 164, 174, 177, 177, 181, 204, 205, 208, 208, 209, 213, 230, 233, 312, 316, 319, 344, 384, 384, 385, 385, 390, 391, 400, 403], "ζ = 1/4*": [41, 41, 66, 107, 112, 126, 126, 136, 141, 143, 151, 161, 167, 176, 182, 182, 205, 206, 208, 209, 210, 214, 230, 232, 315, 317, 323, 341, 383, 383, 384, 384, 393, 394, 400, 402], "ζ = 1/2": [78, 78, 79, 79, 122, 122, 136, 136, 136, 136, 150, 150, 172, 172, 182, 182, 207, 207, 208, 208, 214, 214, 230, 230, 318, 318, 332, 332, 383, 383, 383, 383, 398, 398, 399, 399]}}, "density_of_states": {"bin_width_cm-1": 25, "percent_of_modes": [0, 0, 1, 3, 11, 12, 7, 10, 14, 8, 0, 0, 9, 2, 0, 14, 8]}, "mean_frequency_cm-1": 234, "mean_frequency_by_element_cm-1": {"Hf": 142, "Co": 210, "P": 350}, "debye_temperature_of_the_mean_frequency_K": 449, "widest_gap_cm-1": 69, "branch_groups": [{"branches": 24, "range_cm-1": [0, 243], "kinetic_energy_percent": {"Hf": 48, "Co": 46}}, {"branches": 4, "range_cm-1": [312, 344], "kinetic_energy_percent": {"P": 83, "Co": 13}}, {"branches": 8, "range_cm-1": [377, 419], "kinetic_energy_percent": {"P": 92}}], "zero_point_energy_meV_per_atom": 43.5, "vibrational_free_energy_meV_per_atom": {"50 K": 43, "100 K": 41, "200 K": 28, "298 K": 6, "600 K": -104, "1000 K": -308}, "vibrational_entropy_J_per_K_mol_atoms": {"50 K": 1.5, "100 K": 6.8, "200 K": 17.8, "298 K": 26.1, "600 K": 42.5, "1000 K": 55.0}, "isochoric_heat_capacity_J_per_K_mol_atoms": {"50 K": 4.1, "100 K": 11.8, "200 K": 19.4, "298 K": 22.1, "600 K": 24.2, "1000 K": 24.7}, "isochoric_specific_heat_at_298_K_J_per_g_K": 0.247, "mean_on_site_force_constant_N_per_m": {"Hf": 241, "Co": 163, "P": 234}, "rms_displacement_along_one_axis_at_298_K_Å": {"Hf": 0.054, "Co": 0.062, "P": 0.059}, "rms_displacement_along_one_axis_at_0_K_Å": {"Hf": 0.027, "Co": 0.038, "P": 0.042}, "rms_displacement_by_axis_at_298_K_Å": {"Hf": {"a": 0.052, "b": 0.057, "c": 0.052}, "Co": {"a": 0.062, "b": 0.06, "c": 0.063}, "P": {"a": 0.057, "b": 0.055, "c": 0.065}}}, "ground_state": {"method": "r²SCAN", "program": "dft", "energy_above_hull_meV_per_atom": 0, "magnetic_order": "none"}, "notes_on_the_results": {"notes": ["The zone's boundary is listed only where a wave doubles the cell. The softest mode there has 72% of its kinetic energy on Hf and 20% on Co, and moves the atoms mostly along a.", "It's calculated as a metal, without LO–TO splitting, so if the real crystal has a gap, the top of each band of modes may be too low."]}, "run_times": {"this_property": ["r²SCAN single point, 69 runs: from 20 s (12 atoms, 720 k-points) to 15 min (48 atoms, 180 k-points) on 16 vCPUs, summing to 4.6 h.", "phonopy, phonon spectrum and thermal properties from given force constants (12 atoms): 2 s on 4 vCPUs (AMD EPYC).", "phonopy, phonon density of states from given force constants (12 atoms): 2 s on 4 vCPUs (AMD EPYC).", "phonopy, phonon dispersion from given force constants (12 atoms): 2 s on 4 vCPUs (AMD EPYC).", "Together these used 73 vCPU-hours."]}}